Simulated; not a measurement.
{"formula": "SrMgI4", "space_group": "P2/m", "property": "orbital make-up of the electronic states", "method": {"name": "r²SCAN+rVV10, with Löwdin's projections of the states", "program": "our DFT code", "known_error": "In our tests on 61 crystals, our DFT code and VASP agreed within 0.05 eV on a centre and 1 point on a share nine times in ten, but another choice of orbitals often changes a share by 10 to 60% of itself, and typically moves a centre by 0.1 eV, or by 0.3 for an early metal's d and 0.7 for a metal's p."}, "notes": ["Our DFT code projects the states on free atoms' orbitals, made orthogonal by Löwdin's method, and our own script averages over energy, so counts and shares are approximate.", "A shell's centre is the mean energy of the middle 80% of its filled states, over all its element's atoms, and its marks are the means around their 10% and 90% points. Its count includes its share of the bonds, so a formally empty shell has one too.", "Energies are from the valence-band top, and states are counted down to −17 eV. A shell may have gaps between its marks, so its centre is a mean and needn't be a level. Weight in a distant band can pull a mark far out, and the centre too.", "The shares of the highest filled and the lowest empty state are means over any states that are degenerate with them. Those within 0.3 eV can differ, since a flatter band nearby can outweigh that state.", "The empty d shell of Sr is projected on for the shares, and not for the counts.", "The d shell of Sr is wide enough to take in part of the neighbours' states, so its weight in the filled states can be too high.", "These states are calculated without spin–orbit coupling, which would split I 5p.", "The remaining notes are on the crystal's structure and ground state.", "The gap of a halide in r²SCAN+rVV10 is typically 25 to 35% too narrow, by our tests.", "With spin–orbit coupling a gap in r²SCAN+rVV10 is usually too narrow, so it needn't be nearer the real one than the gap without."], "caution": "Some of these results are doubtful; see the notes after them.", "values": {"filled_shells": {"I 5p": {"electrons_per_atom": 5.7, "centre_eV": -1.38, "lower_mark_eV": -2.7, "upper_mark_eV": -0.5}}, "shares_within_0.3_eV_of_the_valence_band_top_percent": {"I 5p": 98, "Sr 4d": 1, "the rest": 1}, "shares_within_0.3_eV_of_the_conduction_band_bottom_percent": {"Sr 4d": 41, "I 5p": 6, "the rest": 53}, "shares_of_the_highest_filled_state_percent": {"I 5p": 99, "the rest": 1}, "shares_of_the_lowest_empty_state_percent": {"Sr 4d": 28, "I 5p": 7, "the rest": 66}}, "structure": {"cell": {"a": 6.925, "b": 4.386, "c": 7.836, "beta": 88.97}, "sites": [["Sr", "1a", 0, 0, 0], ["Mg", "1f", 0, 0.5, 0.5], ["I", "2m", 0.2406, 0, 0.6407], ["I", "2n", 0.2608, 0.5, 0.1951]], "relaxed_in": "r²SCAN+rVV10", "starting_structure": "a calculated one, made by putting other elements into a structure from the Materials Project or the Crystallography Open Database and relaxing it with the learned potential PET-OMat"}, "ground_state": {"method": "r²SCAN+rVV10", "program": "our DFT code", "energy_above_hull_meV_per_atom": 40, "magnetic_order": "none"}, "notes_on_the_results": {"notes": ["The rest of the states lies in shells that aren't named, such as most elements' outer s, or in no orbital, as between the atoms. At the conduction-band bottom it is so large that the named shells are a poor description. Most metals' empty p shells aren't projected on, so their neighbours' counts and shares take in part of that weight."]}, "run_times": {"this_property": ["Our DFT code, r²SCAN+rVV10 single point with density of states, 2 runs (6 atoms, 96 k-points, 728-point k-mesh for the density of states): 21 to 24 s each on 16 vCPUs (Intel Xeon).", "Of these, the runs added for the analysis of the shells (methods run: r²SCAN+rVV10) used 6.4 vCPU-minutes.", "Of these, the runs added for the analysis of the band edges (methods run: r²SCAN+rVV10) used 5.6 vCPU-minutes.", "A calculation may also rest on runs that weren't added for it."]}}